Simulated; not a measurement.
{"formula": "PdRhO2", "space_group": "R-3m", "property": "relaxed structure and formation energy", "method": {"name": "r²SCAN", "program": "dft", "known_error": "On oxides and halides in our tests, it missed measured formation enthalpies by 0.07 eV per atom and volumes by 1% on average. Its competing phases and elements may have used any of our builds. Put on one zero, their energies agreed within 0.13 meV per atom in nine of ten, but about one magnetic run in fifty ended in another state."}, "notes": ["A learned potential took the relaxation's first steps, and DFT finished it. No distortion of lower symmetry was looked for, except any that an order of spins or orbitals brings, so the crystal may be unstable against one.", "The hull is built from a list of measured and predicted phases of these elements, in the same method. Most of those were relaxed by a learned potential and then loosely by DFT, which in a few left the potential's cell as it was.", "In our tests the cohesive energies of 22 transition metals missed by 0.4 eV per atom on average, and a compound carries its elements' errors in proportion.", "The states at the Fermi level are averaged over about 0.1 eV.", "The formation energy is relative to fcc Pd (ferromagnetic in r²SCAN, unlike the real metal; the moments lower that metal by about 10 meV per Pd atom), fcc Rh and O₂ molecules.", "Our list of phases has no other structure of this formula, so none was compared."], "structure": {"cell": {"a": 3.036, "c": 18.087}, "sites": [["Pd", "3a", 0, 0, 0], ["Rh", "3b", 0, 0, 0.5], ["O", "6c", 0, 0, 0.1104]], "relaxed_in": "r²SCAN", "before_relaxation": {"source": "a calculated one from the Materials Cloud three-dimensional crystals database, as copied in the data set Massive Atomic Diversity", "space_group": "R-3m", "cell": {"a": 3.015, "c": 17.994}, "sites": [["Pd", "3a", 0, 0, 0], ["Rh", "3b", 0, 0, 0.5], ["O", "6c", 0, 0, 0.1102]]}}, "values": {"formation_energy_eV_per_atom": -0.736, "energy_above_hull_meV_per_atom": 0, "cohesive_energy_eV_per_atom": 4.54, "band_gap_eV": 0.0, "states_at_fermi_level_per_eV_per_atom": 0.15, "unenhanced_sommerfeld_coefficient_mJ_per_K2_per_mol_of_atoms": 0.34, "density_g_per_cm3": 8.33, "volume_Å3_per_atom": 12.03, "magnetic_order": "none", "dimensions_of_bonding": 3, "is_polar": false, "nearest_neighbours_Å": {"Pd–O": 2.0, "Rh–O": 2.03}, "neighbours": {"Pd": "2 O at 2.00 Å (180° apart) and 6 Pd at 3.04 Å", "Rh": "6 O at 2.03 Å [RhO₆ octahedron, angles 83 to 97°]", "O": "1 Pd at 2.00 Å and 3 Rh at 2.03 Å"}, "shortest_distances_of_other_pairs_Å": {"Rh–Rh": 3.04, "Pd–Rh": 3.49}, "lowest_mixture_of_other_formulas": [{"formula": "RhO2", "space_group": "P4_2/mnm", "share_of_atoms": 0.75, "formation_energy_eV_per_atom": -0.956, "structure_is_from": "the Materials Project"}, {"formula": "Pd", "share_of_atoms": 0.25}], "energy_above_that_mixture_meV_per_atom": -19}, "measured": ["Measured: band gap 0 eV (metallic, no gap)."], "notes_on_the_results": {"notes": ["Through its 6 O, Rh shares edges with 6 Rh. That count leaves out Pd.", "The relaxed crystal is itself among the listed phases, one built by analogy.", "No lower state came from starting with parallel or opposed spins."]}, "run_times": {"relaxation_and_ground_state": ["r²SCAN single point, 8 runs: from 5 s (4 atoms, 400 k-points, light settings) to 10 s (8 atoms, 200 k-points, spin-polarised, light settings) on 4 vCPUs (AMD EPYC), summing to 57 s.", "r²SCAN relaxation (4 atoms, 800 k-points, 5 steps): 10 s on 4 vCPUs (AMD EPYC).", "r²SCAN relaxation (4 atoms, 5,324 k-points, 4 steps): 11 s on 16 vCPUs (AMD EPYC).", "r²SCAN single point with band energies (4 atoms, 1,323 k-points, bands at 438 k-points): 12 s on 4 vCPUs (AMD EPYC).", "Together these used 8.2 vCPU-minutes."]}}